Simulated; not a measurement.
{"formula": "Ba2CrWO6", "space_group": "I4/mmm", "property": "phonon spectrum", "method": {"name": "harmonic phonons by finite displacements in r²SCAN+U", "program": "The DFT code for the forces and phonopy 4.13 for the interpolation, with our own scripts for the force constants and sums", "known_error": "In our tests of r²SCAN on magnetic insulators, mostly with a U, the highest optical frequency at Γ, without any longitudinal shift, was typically 1% from the measured one and at worst 35% (17 crystals), and the entropy, which lacks the spins' part, up to 22% too low (4)."}, "notes": ["The force constants are from frozen waves at 5 distinct wavevectors, on a superlattice that is at least 11 Å across.", "Its magnetic state has less symmetry than its space group, as has any distortion that comes with it, which can split modes, and where it makes two kinds of one named point, the softer is listed.", "The LO–TO splitting is from Born charges and ε∞ found by perturbation theory with PBEsol+U, on the crystal as relaxed in PBEsol+U, with a U of 2.8 eV on Cr and 6.2 eV on W, so the longitudinal modes and the highest frequency are less sure than the rest.", "The sums over the modes are given whether or not the crystal survives to each temperature, and leave out anharmonicity, thermal expansion and the spins' part.", "An instability between the calculated wavevectors could be missed, as could a weak one to a uniform strain.", "The Debye temperature is that of a Debye spectrum with the same mean frequency, and can lie far from the usual one, which rests on the sound waves.", "The dispersion's lines are in the reciprocal axes of the conventional cell, and run from Γ up to the wave that doubles the primitive cell. A point with * is interpolated, which is least sure for the lowest branches, and can make a real mode imaginary. At ζ = 0 the longitudinal modes have their shift for that direction. The moments make some equivalent directions unlike. Each line is only one of those, and its indices don't say which.", "Wavevectors q are in the reciprocal axes of the conventional cell.", "The values leave out spin–orbit coupling.", "The remaining notes are on the crystal's structure and ground state.", "In our tests on oxides, the gap in r²SCAN with a U missed measured ones by 0.5 eV on average, and was about as often too wide as too narrow.", "r²SCAN+U can choose the wrong magnetic order, or give one to a crystal that really has none."], "caution": "The crystal's structure or ground state is in some doubt; see the notes after the results.", "values": {"has_imaginary_modes": false, "highest_frequency_cm-1": 804, "optical_frequencies_at_gamma_cm-1": [84, 91, 92, 96, 109, 121, 121, 133, 134, 166, 209, 214, 256, 295, 295, 317, 317, 323, 409, 409, 437, 546, 577, 594, 594, 606, 804], "frequencies_at_zone_boundary_cm-1": {"q = (1/2, 1/2, 0)": [68, 76, 84, 87, 87, 125, 136, 137, 139, 146, 148, 191, 239, 244, 249, 260, 277, 288, 357, 380, 386, 395, 438, 449, 531, 576, 583, 585, 724, 787], "q = (1/2, 0, 1/2)": [68, 81, 86, 87, 97, 107, 121, 143, 146, 155, 165, 176, 209, 215, 264, 266, 274, 294, 298, 349, 402, 415, 419, 448, 534, 553, 586, 637, 723, 798], "q = (0, 0, 1)": [81, 82, 82, 88, 88, 101, 113, 116, 116, 136, 160, 181, 182, 239, 240, 279, 308, 308, 325, 325, 392, 393, 422, 458, 567, 588, 588, 606, 678, 797]}, "dispersion_cm-1": {"(ζ, 0, 0)": {"ζ = 0": [0, 0, 0, 84, 91, 92, 96, 109, 121, 130, 133, 134, 166, 211, 238, 256, 295, 304, 317, 323, 409, 409, 409, 437, 546, 577, 594, 606, 708, 804], "ζ = 1/2*": [75, 79, 80, 87, 99, 118, 122, 133, 143, 159, 166, 174, 207, 223, 258, 264, 287, 293, 295, 345, 401, 405, 435, 440, 545, 553, 573, 637, 727, 798], "ζ = 1": [81, 82, 82, 88, 88, 101, 113, 116, 116, 136, 160, 181, 182, 239, 240, 279, 308, 308, 325, 325, 392, 393, 422, 458, 567, 588, 588, 606, 678, 797]}, "(ζ, ζ, 0)": {"ζ = 0": [0, 0, 0, 84, 91, 92, 96, 109, 121, 131, 133, 134, 166, 209, 240, 256, 295, 304, 317, 323, 409, 409, 409, 437, 546, 577, 594, 606, 707, 804], "ζ = 1/4*": [61, 67, 86, 96, 96, 109, 115, 128, 130, 132, 156, 170, 195, 224, 237, 260, 285, 298, 322, 333, 407, 421, 426, 429, 540, 574, 592, 594, 726, 800], "ζ = 1/2": [68, 76, 84, 87, 87, 125, 136, 137, 138, 146, 149, 189, 236, 245, 247, 260, 278, 290, 356, 380, 386, 396, 439, 448, 532, 576, 584, 585, 724, 787]}, "(0, 0, ζ)": {"ζ = 0": [0, 0, 0, 84, 91, 92, 96, 121, 121, 133, 134, 142, 198, 209, 214, 256, 295, 295, 317, 317, 409, 409, 419, 437, 577, 594, 594, 606, 665, 804], "ζ = 1/2*": [50, 51, 77, 89, 93, 99, 99, 121, 121, 141, 148, 149, 180, 230, 233, 267, 301, 302, 320, 320, 401, 401, 421, 448, 571, 591, 592, 606, 672, 800], "ζ = 1": [81, 82, 82, 88, 88, 101, 113, 116, 116, 136, 160, 181, 182, 239, 240, 279, 308, 308, 325, 325, 392, 393, 422, 458, 567, 588, 588, 606, 678, 797]}}, "density_of_states": {"bin_width_cm-1": 50, "percent_of_modes": [1, 16, 16, 9, 6, 11, 6, 5, 10, 0, 3, 8, 3, 0, 3, 3, 1]}, "mean_frequency_cm-1": 303, "mean_frequency_by_element_cm-1": {"Ba": 102, "Cr": 233, "W": 193, "O": 399}, "debye_temperature_of_the_mean_frequency_K": 581, "widest_gap_cm-1": 73, "branch_groups": [{"branches": 24, "range_cm-1": [0, 458], "kinetic_energy_percent": {"O": 51, "Ba": 25, "Cr": 12, "W": 12}}, {"branches": 4, "range_cm-1": [531, 637], "kinetic_energy_percent": {"O": 97}}, {"branches": 1, "range_cm-1": [665, 728], "kinetic_energy_percent": {"O": 96}}, {"branches": 1, "range_cm-1": [786, 804], "kinetic_energy_percent": {"O": 99}}], "zero_point_energy_meV_per_atom": 56.3, "vibrational_free_energy_meV_per_atom": {"50 K": 56, "100 K": 54, "200 K": 41, "298 K": 20, "600 K": -83, "1000 K": -275}, "vibrational_entropy_J_per_K_mol_atoms": {"50 K": 2.2, "100 K": 7.3, "200 K": 16.8, "298 K": 24.3, "600 K": 39.8, "1000 K": 52.1}, "isochoric_heat_capacity_J_per_K_mol_atoms": {"50 K": 4.7, "100 K": 10.4, "200 K": 17.0, "298 K": 20.3, "600 K": 23.5, "1000 K": 24.4}, "isochoric_specific_heat_at_298_K_J_per_g_K": 0.334, "mean_on_site_force_constant_N_per_m": {"Ba": 99, "Cr": 192, "W": 593, "O": 186}, "rms_displacement_along_one_axis_at_298_K_Å": {"Ba": 0.082, "Cr": 0.072, "W": 0.057, "O": 0.092}, "rms_displacement_along_one_axis_at_0_K_Å": {"Ba": 0.036, "Cr": 0.041, "W": 0.026, "O": 0.06}, "rms_displacement_by_axis_at_298_K_Å": {"Ba": {"c": 0.09, "perpendicular to c": 0.078}, "Cr": {"c": 0.093, "perpendicular to c": 0.059}, "W": {"c": 0.062, "perpendicular to c": 0.055}, "O": {"c": 0.099, "perpendicular to c": 0.089}}}, "structure": {"cell": {"a": 5.611, "c": 8.773}, "sites": [["Ba", "4d", 0, 0.5, 0.25], ["Cr", "2a", 0, 0, 0], ["W", "2b", 0, 0, 0.5], ["O", "4e", 0, 0, 0.2809], ["O", "8h", 0.2566, 0.2566, 0]], "relaxed_in": "r²SCAN+U (U = 1 eV on Cr and 3 eV on W)", "starting_structure": "a calculated one from the Alexandria database"}, "ground_state": {"method": "r²SCAN+U", "program": "dft", "energy_above_hull_meV_per_atom": 55, "magnetic_order": "antiferromagnetic"}, "notes_on_the_results": {"notes": ["The optical frequencies at Γ are without the shift of the longitudinal modes, which takes none above the highest.", "The zone's boundary is listed only where a wave doubles the cell. The softest mode there has 80% of its kinetic energy on Ba and 20% on W. Ba moves furthest.", "The forces are those of its calculated antiferromagnetic order at 0 K.", "The remaining notes are on the crystal's structure and ground state.", "The lowest calculated mixture of competing phases rests on the fitted energy of W, with which that metal's compounds are usually off by 0.1 eV for each of its atoms, and seldom by over 0.3. Alloys and other metal-rich compounds of W are left out in r²SCAN+U, and one of them might lower the mixture."]}, "run_times": {"this_property": ["r²SCAN+U single point, 47 runs (spin-polarised): from 24 s (20 atoms, 256 k-points) to 2.4 min (40 atoms, 128 k-points) on 16 vCPUs, summing to 67 min.", "PBEsol+U single point, 5 runs (20 atoms, spin-polarised): from 13 s (32 k-points, light settings) to 36 s (150 k-points) on 4 vCPUs (AMD EPYC), summing to 94 s.", "PBEsol+U single point (20 atoms, 256 k-points, spin-polarised): 13 s on 16 vCPUs (AMD EPYC).", "PBEsol+U search for the lowest filling of the orbitals, 2 runs (20 atoms, 8 k-points, spin-polarised, light settings): 7 to 8 s each on 4 vCPUs (AMD EPYC).", "PBEsol+U relaxation, 2 runs (20 atoms, spin-polarised): 10 s (32 k-points, 5 steps) and 10 s (72 k-points, 2 steps) on 16 vCPUs (AMD EPYC).", "PBEsol+U single point with band energies, 3 runs (20 atoms, 150 k-points, spin-polarised): from 13 s (bands at 27 k-points) to 29 s (bands at 96 k-points) on 16 vCPUs (AMD EPYC), summing to 56 s.", "PBEsol+U DFPT permittivity and Born charges with their ground state (20 atoms, 96 k-points, further k-points of its own for the field's response, spin-polarised): 50 s on 16 vCPUs (AMD EPYC).", "phonopy, phonon spectrum and thermal properties from given force constants (10 atoms): 3 s on 4 vCPUs (AMD EPYC).", "phonopy, phonon density of states from given force constants (10 atoms): 2 s on 4 vCPUs (AMD EPYC).", "phonopy, phonon dispersion from given force constants (10 atoms): 2 s on 4 vCPUs (AMD EPYC).", "Together these used 19 vCPU-hours."]}}